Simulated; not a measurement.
{"material": "Fm-3m InTe(111) on R-3m Pt₂Te₃(0001)", "family": "joints between two conductors", "design": {"substrate": "Pt2Te3", "film": "InTe", "fit": 1}, "method": "One abrupt interface between two stoichiometric slabs in vacuum, at 0 K, with the film strained to the substrate. Indices are on the axes of each space group's standard setting. Each crystal was relaxed beforehand in r²SCAN+rVV10 in VASP. The learned potential PET-MAD ranked its faces and endings, and with D3 chose the arrangement, and but for magnetic metals and some other magnets set the film's thinning and inner displacements and each slab's far face, which DFT holds as they are. r²SCAN+rVV10 in our DFT code (PAW, 480 eV, dipole correction) relaxed up to 6 Å on each side of the interface, and the same atoms of each slab alone, for up to three pairs of endings. The values are those of the pair with the highest work of separation less the cost of its two cuts, which is the potential's less what the bare slabs gain in DFT.", "check_against_measurements": {"summary": "The works were compared with published values for 30 pairs. The 6 pairs of solid elements, whose values rest on estimated surface energies, were 0.27 J/m² off (root mean square), but the 24 of a metal on a carbide, nitride or boride, mostly measured as liquid drops and then raised by 28% (the median by which the solid metals' calculated surface energies exceed their liquids' measured surface tensions), were 1.3 J/m² too high on average, and their differences hardly beat predicting none (1.15 against 1.26 J/m²). The work functions of 41 faces, nearly all of elements, were 0.31 eV off, and 0.11 eV too low on average. Works between other compounds, and the distance, are unchecked. About a fifth of the library was added after this comparison: most of its magnets, ordered alloys and semimetals, every crystal of over 24 atoms, and those with Pr, Nd or a noble gas.", "properties": {"work of separation": {"bar": "missed, with an error in a change of 1.18 J/m², against a bar of 0.45 and 1.44 for predicting no change", "least_change_taken_as_resolved": "1.45 J/m²"}, "contact potential": {"bar": "missed, with an error in a change of 0.41 eV, against a bar of 0.30 and 0.82 for predicting no change", "least_change_taken_as_resolved": "0.45 eV"}}}, "warnings": ["Nothing tests how far the two crystals would react in time, or whether this interface could be grown. Other faces, endings or oxygen contents can give very different values."], "substrate": {"formula": "Pt2Te3", "space_group": "R-3m", "lattice_lengths_A": [4.014, 4.014, 51.778], "face": "(0001)", "cells_in_the_ending": 1, "outer_planes_before_relaxing": "Te, Pt at 1.4 Å, Te at 2.7 Å", "on_the_relaxed_bare_face": "each element's outermost atom lies at a depth of 0.0 Å for Te and 1.4 Å for Pt", "bare_work_function_eV": 4.68}, "film": {"formula": "InTe", "space_group": "Fm-3m", "lattice_lengths_A": [6.197, 6.197, 6.197], "face": "(111)", "cells_in_the_ending": 1, "outer_planes_before_relaxing": "In, Te at 1.8 Å", "on_the_relaxed_bare_face": "each element's outermost atom lies at a depth of 0.0 Å for In and 1.8 Å for Te", "note": "The lattice lengths are the unstrained crystal's, and the bare levels the strained film's.", "bare_work_function_eV": 4.17}, "fit": "7 cells of InTe(111) on 9 of Pt₂Te₃(0001), with [3-1-2] along [1-210], in 125.6 Å² and 146 atoms; the film is strained by +3.9% and +3.9% in the plane and −4.2% along its normal", "values": {"work_of_separation_J_per_m2": 0.52, "shortest_distance_across_A": 2.97, "contact_potential_eV": -0.51}, "standard_errors": {}, "definitions": {"work_of_separation_J_per_m2": "The energy to part the interface into two relaxed slabs, with the film still strained.", "shortest_distance_across_A": "The shortest distance between an atom of the substrate and one of the film.", "contact_potential_eV": "The film's work function less the substrate's, on the bare faces that join."}, "search": ["the learned potential PET-MAD, with D3's dispersion, relaxed 32 placings of 2 pairs of endings, and has a work of separation of 0.54 J/m² for this one", "Pt₂Te₃ ends, before relaxing and in one cell of its face, in Te, Pt at 1.4 Å, Te at 2.7 Å", "InTe ends, before relaxing and in one cell of its face, in In, Te at 1.8 Å"], "other_endings": ["in the same DFT with InTe ending in Te, In at 1.8 Å, which ranks 0.25 J/m² behind: contact potential +0.45 eV and work of separation 0.28 J/m², with a bare work function of 5.13 eV for InTe and Te–Te nearest across (its joined cell's furthest atom, of Te, moved 0.32 Å)"], "bonding": "shortest distance across 2.97 Å (In–Te, the film's atom first); contacts within 1.17 times their covalent radii and 0.7 Å of both atoms' shortest: In–Te 5.6 per nm² at 2.97–3.13 Å", "structure": {"cell_A": [[12.041, 0.0, 0.0], [-6.021, 10.428, 0.0], [0.0, 0.0, 43.2]], "symbols": "Te Pt Te Te Pt Pt Te Te Pt Te Te Pt Te Te Pt Pt Te Te Pt Te Te Pt Te Te Pt Pt Te Te Pt Te Te Pt Te Te Pt Pt Te Te Pt Te Te Pt Te Te Pt Pt Te Te Pt Te Te Pt Te Te Pt Pt Te Te Pt Te Te Pt Te Te Pt Pt Te Te Pt Te Te Pt Te Te Pt Pt Te Te Pt Te Te Pt Te Te Pt Pt Te Te Pt Te Te In Te In Te In Te In Te In Te In Te In Te In Te In Te In Te In Te In Te In Te In Te In Te In Te In Te In Te In Te In Te In Te In Te In Te In Te In Te In Te In Te In", "substrate_atoms": 90, "positions_from_the_learned_potential_A": [[-0.01, 2.31, 7.02], [2.0, 1.15, 8.42], [6.01, 10.42, 9.79], [0.0, 2.32, 12.49], [2.01, 1.16, 13.7], [2.01, 3.48, 15.16], [-0.0, 2.32, 16.37], [2.03, 1.16, 19.01], [-0.0, 0.03, 20.41], [0.03, 2.35, 21.81], [-2.02, 5.79, 7.02], [-0.01, 4.63, 8.42], [10.02, 3.47, 9.79], [-2.01, 5.79, 12.49], [0.0, 4.63, 13.7], [-0.0, 6.95, 15.16], [-2.01, 5.79, 16.37], [0.02, 4.58, 19.0], [-2.0, 3.47, 20.44], [-2.02, 5.8, 21.81], [-4.02, 9.26, 7.02], [-2.02, 8.11, 8.42], [8.02, 6.95, 9.79], [-4.01, 9.27, 12.49], [-2.01, 8.11, 13.7], [-2.01, 10.43, 15.16], [-4.01, 9.27, 16.37], [-2.02, 8.07, 19.0], [8.0, 6.94, 20.41], [-4.01, 9.27, 21.78], [4.0, 2.31, 7.02], [6.01, 1.15, 8.42], [-2.02, 10.42, 9.79], [4.01, 2.32, 12.49], [6.02, 1.16, 13.7], [6.02, 3.48, 15.16], [4.01, 2.32, 16.37], [6.02, 1.19, 19.04], [-1.98, 10.41, 20.4], [4.01, 2.31, 21.79], [2.0, 5.79, 7.02], [4.0, 4.63, 8.42], [2.0, 3.47, 9.79], [2.01, 5.79, 12.49], [4.01, 4.63, 13.7], [4.01, 6.95, 15.16], [2.01, 5.79, 16.37], [4.06, 4.67, 19.0], [2.05, 3.49, 20.36], [2.01, 5.79, 21.81], [-0.01, 9.26, 7.02], [2.0, 8.11, 8.42], [-0.01, 6.95, 9.79], [0.0, 9.27, 12.49], [2.01, 8.11, 13.7], [2.01, 10.43, 15.16], [-0.0, 9.27, 16.37], [1.96, 8.12, 18.99], [-0.01, 6.91, 20.36], [0.02, 9.23, 21.79], [8.02, 2.31, 7.02], [10.02, 1.15, 8.42], [2.0, 10.42, 9.79], [8.03, 2.32, 12.49], [10.03, 1.16, 13.7], [10.03, 3.48, 15.16], [8.03, 2.32, 16.37], [10.01, 1.17, 19.05], [8.01, 0.01, 20.41], [8.03, 2.31, 21.92], [6.01, 5.79, 7.02], [8.02, 4.63, 8.42], [6.01, 3.47, 9.79], [6.02, 5.79, 12.49], [8.03, 4.63, 13.7], [8.03, 6.95, 15.16], [6.02, 5.79, 16.37], [8.04, 4.62, 19.06], [6.03, 3.49, 20.44], [5.97, 5.81, 21.82], [4.0, 9.26, 7.02], [6.01, 8.11, 8.42], [4.0, 6.95, 9.79], [4.01, 9.27, 12.49], [6.02, 8.11, 13.7], [6.02, 10.43, 15.16], [4.01, 9.27, 16.37], [6.01, 8.15, 19.01], [3.99, 6.98, 20.36], [4.01, 9.28, 21.79], [6.44, 7.2, 36.18], [-3.88, 9.19, 34.88], [-3.03, 6.73, 32.82], [6.44, 7.22, 31.22], [-3.88, 9.21, 29.51], [-3.0, 6.72, 27.76], [6.52, 7.17, 25.86], [-3.87, 9.21, 24.68], [2.14, 5.71, 36.18], [3.87, 7.7, 34.88], [4.71, 5.24, 32.82], [2.14, 5.73, 31.22], [3.86, 7.72, 29.51], [4.74, 5.21, 27.85], [2.13, 5.76, 26.23], [3.8, 7.54, 24.31], [5.58, 2.73, 36.18], [7.31, 4.72, 34.88], [8.15, 2.26, 32.82], [5.58, 2.75, 31.22], [7.3, 4.74, 29.51], [8.16, 2.24, 27.75], [5.59, 2.95, 25.91], [7.53, 4.67, 24.22], [-2.16, 4.22, 36.18], [-0.44, 6.21, 34.88], [0.41, 3.75, 32.82], [-2.16, 4.24, 31.22], [-0.44, 6.23, 29.51], [0.4, 3.73, 27.84], [-2.04, 4.14, 25.94], [-0.26, 6.15, 24.31], [1.28, 1.24, 36.18], [3.01, 3.23, 34.88], [3.85, 0.77, 32.82], [1.28, 1.26, 31.22], [3.0, 3.25, 29.51], [3.86, 0.77, 27.74], [1.2, 1.27, 25.8], [2.93, 3.45, 24.37], [-1.3, 8.69, 36.18], [6.45, 0.25, 34.88], [1.27, 8.22, 32.82], [-1.3, 8.71, 31.22], [6.44, 0.27, 29.51], [1.28, 8.24, 27.86], [-1.27, 8.74, 25.81], [6.41, 0.52, 24.27], [3.0, 10.18, 36.18], [10.75, 1.74, 34.88], [5.57, 9.71, 32.82], [3.0, 10.2, 31.22], [10.74, 1.76, 29.51], [5.57, 9.7, 27.75], [2.83, 10.09, 25.93], [10.5, 1.6, 24.28]], "relaxed_positions_A": [[-0.01, 2.31, 7.02], [2.0, 1.15, 8.42], [6.01, 10.42, 9.79], [0.0, 2.32, 12.49], [2.01, 1.16, 13.7], [2.01, 3.48, 15.16], [0.0, 2.32, 16.37], [2.06, 1.15, 18.99], [0.02, 0.02, 20.39], [0.06, 2.33, 21.78], [-2.02, 5.79, 7.02], [-0.01, 4.63, 8.42], [10.02, 3.47, 9.79], [-2.01, 5.79, 12.49], [0.0, 4.63, 13.7], [0.0, 6.95, 15.16], [-2.01, 5.79, 16.37], [0.04, 4.57, 18.99], [-1.97, 3.45, 20.44], [-1.99, 5.79, 21.78], [-4.02, 9.26, 7.02], [-2.02, 8.11, 8.42], [8.02, 6.95, 9.79], [-4.01, 9.27, 12.49], [-2.01, 8.11, 13.7], [-2.01, 10.43, 15.16], [-4.01, 9.27, 16.37], [-2.0, 8.06, 18.99], [8.03, 6.92, 20.39], [-3.99, 9.25, 21.73], [4.0, 2.31, 7.02], [6.01, 1.15, 8.42], [-2.02, 10.42, 9.79], [4.01, 2.32, 12.49], [6.02, 1.16, 13.7], [6.02, 3.48, 15.16], [4.01, 2.32, 16.37], [6.05, 1.17, 19.04], [-1.97, 10.4, 20.38], [4.03, 2.3, 21.76], [2.0, 5.79, 7.02], [4.0, 4.63, 8.42], [2.0, 3.47, 9.79], [2.01, 5.79, 12.49], [4.01, 4.63, 13.7], [4.01, 6.95, 15.16], [2.01, 5.79, 16.37], [4.08, 4.66, 18.97], [2.07, 3.47, 20.34], [2.03, 5.79, 21.77], [-0.01, 9.26, 7.02], [2.0, 8.11, 8.42], [-0.01, 6.95, 9.79], [0.0, 9.27, 12.49], [2.01, 8.11, 13.7], [2.01, 10.43, 15.16], [0.0, 9.27, 16.37], [1.99, 8.1, 18.97], [0.01, 6.9, 20.34], [0.02, 9.22, 21.76], [8.02, 2.31, 7.02], [10.02, 1.15, 8.42], [2.0, 10.42, 9.79], [8.03, 2.32, 12.49], [10.03, 1.16, 13.7], [10.03, 3.48, 15.16], [8.03, 2.32, 16.37], [10.03, 1.15, 19.05], [8.03, -0.01, 20.42], [8.05, 2.3, 21.91], [6.01, 5.79, 7.02], [8.02, 4.63, 8.42], [6.01, 3.47, 9.79], [6.02, 5.79, 12.49], [8.03, 4.63, 13.7], [8.03, 6.95, 15.16], [6.02, 5.79, 16.37], [8.07, 4.59, 19.06], [6.05, 3.48, 20.44], [5.99, 5.81, 21.78], [4.0, 9.26, 7.02], [6.01, 8.11, 8.42], [4.0, 6.95, 9.79], [4.01, 9.27, 12.49], [6.02, 8.11, 13.7], [6.02, 10.43, 15.16], [4.01, 9.27, 16.37], [6.04, 8.13, 18.99], [4.02, 6.97, 20.33], [4.03, 9.26, 21.76], [6.43, 7.2, 36.19], [-3.89, 9.18, 34.89], [-3.04, 6.72, 32.84], [6.42, 7.22, 31.23], [-3.9, 9.2, 29.52], [-3.03, 6.72, 27.77], [6.48, 7.13, 25.89], [-3.89, 9.22, 24.7], [2.12, 5.71, 36.19], [3.85, 7.69, 34.89], [4.7, 5.23, 32.84], [2.12, 5.73, 31.23], [3.84, 7.71, 29.52], [4.71, 5.22, 27.84], [2.12, 5.75, 26.21], [3.81, 7.5, 24.34], [5.57, 2.73, 36.19], [7.29, 4.71, 34.89], [8.14, 2.25, 32.84], [5.56, 2.75, 31.23], [7.28, 4.73, 29.52], [8.15, 2.25, 27.74], [5.55, 2.93, 25.87], [7.52, 4.66, 24.25], [-2.18, 4.22, 36.19], [-0.45, 6.2, 34.89], [0.4, 3.74, 32.84], [-2.18, 4.24, 31.23], [-0.46, 6.22, 29.52], [0.37, 3.72, 27.84], [-2.03, 4.18, 25.89], [-0.26, 6.23, 24.34], [1.26, 1.24, 36.19], [2.99, 3.22, 34.89], [3.84, 0.76, 32.84], [1.26, 1.26, 31.23], [2.98, 3.24, 29.52], [3.84, 0.76, 27.75], [1.17, 1.29, 25.87], [2.9, 3.43, 24.4], [-1.32, 8.69, 36.19], [6.43, 0.24, 34.89], [1.26, 8.21, 32.84], [-1.32, 8.71, 31.23], [6.42, 0.27, 29.52], [1.25, 8.24, 27.85], [-1.25, 8.76, 25.87], [6.43, 0.5, 24.3], [2.98, 10.18, 36.19], [10.73, 1.73, 34.89], [5.56, 9.7, 32.84], [2.98, 10.2, 31.23], [10.72, 1.75, 29.52], [5.55, 9.68, 27.75], [2.86, 10.07, 25.88], [10.52, 1.63, 24.31]], "largest_force_eV_per_A": 0.012}, "run_times": ["structure search with the learned potential PET-MAD and D3 (146 atoms): 170 s on 16 vCPUs (AMD EPYC).", "r²SCAN+rVV10 relaxation of a slab in our DFT code, 5 runs (56 to 146 atoms): 57 to 997 s each on 16 vCPUs (AMD EPYC, Intel Xeon).", "r²SCAN+rVV10 single point of a slab in our DFT code, 2 runs (146 atoms): 650 to 684 s each on 60 vCPUs (Intel Xeon).", "r²SCAN+rVV10 single point of a slab in our DFT code, 3 runs (56 to 90 atoms): 90 to 147 s each on 16 vCPUs (AMD EPYC, Intel Xeon)."]}